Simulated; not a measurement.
{"material": "amorphous In₅₃Ga₂₈Sn₁₂Hf₇ oxide", "family": "amorphous oxide semiconductors", "design": {"base": "In", "second": "Sn", "second_percent": 12, "third": "Ga", "third_percent": 28, "fourth": "Hf", "fourth_percent": 7}, "nominal_atomic_percent": {"Ga": 10.79, "Hf": 2.7, "In": 20.42, "O": 61.46, "Sn": 4.62}, "method": "One cell of this glass, which learned potentials quenched from the melt and DFT then relaxed. One cell's values scatter about the glass's. Springs kept the hot anions from pairing. So fast a quench leaves more disorder than a real glass has, and the composition may really crystallise or unmix. VASP then calculated the cells in r²SCAN+rVV10 at one k-point, without spin. A cell counts as relaxed if no force is over 0.15 eV/Å. A learned potential proposes how the ions follow a strain or a field, and directions in which it slides are pinned. That can leave one cell's modulus a fifth too high. The moduli are Voigt's averages, an upper bound. Neighbours are counted within 1.32 times the cation's usual distance to its three nearest anions, and their means are over the cations. The mean bond length averages each kind of bond's median. The formation energy is from the elements' crystals and molecules, whose runs had their own cutoff and k-meshes, with no correction. The electrons' responses are plain r²SCAN's. ε∞ is from our DFT code, by perturbation theory on a 3×3×3 mesh, with the cells as VASP had relaxed them. The ions' part of κ is VASP's, with Born charges from a finite field at one k-point. The spectrum is VASP's, of independent electrons on a 3×3×3 mesh, with the empty bands raised by HSE06's shift. Tauc's line is fitted where α is 30,000 to 200,000 per cm, and no gap is given where it ends well below the cells' lowest transitions. The index is at 633 nm, from our DFT code's ε∞, with that spectrum's dispersion.", "check_against_measurements": {"summary": "Against measurements on dense films and bulk glasses of oxides and oxynitrides, this method's mean error, and its root-mean-square error in a change, were: density 1% low and 5% (45 cases); Young's modulus 18% low and 21% (29 cases); index 1% high and 3% (34 cases); dielectric constant κ 3% low and 37% (76 cases); Tauc gap 13% low and 23% (31 cases, and 1 with no value). Over amorphous materials of all sorts, they were 1% high and 2% for 50 bond lengths, and 1% high and 13% for 53 coordination numbers. No formation energy or thermal conductivity was compared. Those cases had ε∞ from VASP's finite field at one k-point, so the index and κ with our DFT code's ε∞ haven't been compared with measurements.", "properties": {"density": {"bar": "met", "least_change_taken_as_resolved": "12%"}, "Young's modulus": {"bar": "missed, with an error in a change of 21% (23% among films), against a bar of 11% and 64% for predicting no change", "least_change_taken_as_resolved": "26%"}, "refractive index": {"bar": "missed, with an error in a change of 4.1% among films, against a bar of 3.5% and 19% for predicting no change", "least_change_taken_as_resolved": "7%"}, "dielectric constant κ": {"bar": "missed, with an error in a change of 37% (45% among films), against a bar of 15% and 90% for predicting no change", "least_change_taken_as_resolved": "57%"}, "mean bond length": {"bar": "missed, with an error in a change of 2.7% among films, against a bar of 2% and 22% for predicting no change", "least_change_taken_as_resolved": "4%"}, "mean coordination number": {"bar": "missed, with an error in a change of 13% (15% among films), against a bar of 10% and 69% for predicting no change", "least_change_taken_as_resolved": "17%"}}}, "atoms_in_the_cell": {"Ga": 11, "Hf": 3, "In": 21, "O": 62, "Sn": 4}, "density_g_per_cm3": 6.776, "youngs_modulus_gpa": 119.312, "mean_coordination": 5.513, "mean_bond_length_angstrom": 2.091, "formation_energy_ev_per_atom": -2.009, "static_dielectric_constant": 15.249, "refractive_index": 2.115, "bulk_modulus_gpa": 117.86, "shear_modulus_gpa": 44.811, "electronic_dielectric_constant": 4.273, "hse06_gap_between_levels_at_gamma_ev": 2.559, "failures": [], "structure_from_the_learned_potential": {"cubic_cell_side_angstrom": 10.849, "positions_angstrom": {"Ga": [[9.126, 5.9, 8.646], [4.118, 8.901, 3.124], [4.866, 5.09, 10.493], [0.822, 7.486, 7.136], [2.44, 6.585, 1.919], [5.725, 8.029, 0.739], [2.325, 9.895, 5.569], [10.72, 6.436, 3.818], [8.501, 4.291, 3.649], [7.896, 10.843, 3.906], [3.919, 4.563, 7.83]], "Hf": [[0.24, 1.613, 4.155], [8.986, 10.291, 0.793], [5.474, 10.821, 1.298]], "In": [[7.602, 7.801, 3.339], [8.557, 6.103, 0.655], [10.803, 9.258, 3.234], [10.733, 4.076, 6.61], [5.317, 5.481, 2.973], [5.853, 2.272, 8.932], [2.141, 2.72, 9.505], [5.516, 2.273, 4.338], [8.17, 2.374, 6.47], [7.295, 10.53, 9.158], [8.703, 8.47, 6.341], [3.321, 2.958, 1.959], [2.469, 4.718, 4.575], [1.93, 0.227, 0.978], [6.216, 7.31, 8.346], [0.01, 3.765, 1.638], [9.58, 2.669, 9.707], [2.739, 1.853, 6.575], [7.269, 2.586, 1.099], [1.205, 5.831, 9.754], [5.671, 10.317, 6.263]], "O": [[8.661, 4.31, 5.516], [5.083, 1.698, 2.299], [7.448, 0.365, 2.177], [7.354, 9.288, 4.845], [9.514, 5.598, 2.671], [0.653, 3.873, 10.478], [1.952, 7.409, 8.552], [5.835, 7.082, 6.124], [1.787, 2.696, 4.921], [10.845, 5.968, 7.684], [1.902, 9.913, 9.926], [4.231, 4.802, 1.337], [9.708, 7.813, 4.6], [3.153, 1.759, 0.172], [4.246, 0.921, 5.468], [6.763, 6.691, 1.627], [10.185, 2.073, 5.966], [0.094, 10.29, 1.389], [9.687, 0.075, 4.009], [5.892, 9.132, 2.525], [7.634, 6.478, 9.641], [9.013, 8.651, 2.096], [4.981, 6.948, 10.168], [9.45, 10.066, 9.646], [9.837, 2.97, 3.282], [3.064, 5.489, 6.554], [3.225, 4.782, 9.553], [2.193, 7.145, 0.205], [8.882, 4.002, 0.578], [10.127, 6.43, 10.2], [1.895, 10.815, 7.127], [1.936, 8.061, 5.813], [4.077, 9.171, 5.008], [5.665, 5.201, 7.948], [6.286, 1.081, 10.662], [0.419, 1.402, 9.265], [1.758, 4.874, 2.402], [3.501, 10.354, 2.183], [1.109, 7.5, 2.941], [4.167, 3.768, 3.809], [7.066, 5.888, 4.145], [4.014, 2.717, 8.069], [7.943, 1.691, 8.444], [1.345, 10.592, 4.227], [6.251, 3.391, 6.069], [8.199, 6.559, 7.089], [3.756, 6.414, 4.205], [9.204, 4.04, 8.188], [4.118, 7.434, 2.006], [5.583, 0.355, 8.111], [10.537, 8.98, 7.314], [7.063, 1.012, 5.194], [6.111, 3.743, 10.406], [7.173, 9.145, 7.583], [6.955, 3.542, 2.951], [7.148, 9.371, 0.14], [1.332, 2.037, 2.239], [4.315, 8.356, 7.853], [1.608, 3.367, 7.587], [8.987, 1.438, 0.426], [0.558, 5.334, 5.059], [4.594, 9.428, 10.786]], "Sn": [[0.4, 10.368, 8.66], [6.873, 5.311, 6.149], [3.86, 7.29, 6.049], [3.262, 8.367, 9.714]]}}, "structure_relaxed_by_dft": {"cubic_cell_side_angstrom": 10.828, "positions_angstrom": {"Ga": [[9.109, 5.896, 8.644], [4.107, 8.874, 3.113], [4.854, 5.086, 10.473], [0.816, 7.471, 7.106], [2.449, 6.562, 1.908], [5.725, 8.013, 0.734], [2.339, 9.894, 5.542], [10.709, 6.421, 3.817], [8.478, 4.288, 3.651], [7.868, 10.82, 3.9], [3.913, 4.549, 7.815]], "Hf": [[0.239, 1.602, 4.143], [8.973, 10.265, 0.797], [5.453, 10.81, 1.291]], "In": [[7.569, 7.793, 3.337], [8.553, 6.118, 0.666], [10.788, 9.227, 3.23], [10.707, 4.061, 6.608], [5.321, 5.451, 2.97], [5.848, 2.273, 8.907], [2.14, 2.716, 9.493], [5.496, 2.262, 4.339], [8.151, 2.357, 6.46], [7.285, 10.509, 9.143], [8.687, 8.459, 6.328], [3.305, 2.952, 1.961], [2.461, 4.705, 4.566], [1.917, 0.232, 0.976], [6.206, 7.309, 8.332], [10.818, 3.757, 1.633], [9.564, 2.665, 9.693], [2.731, 1.85, 6.565], [7.261, 2.587, 1.103], [1.205, 5.822, 9.729], [5.652, 10.277, 6.263]], "O": [[8.647, 4.291, 5.522], [5.067, 1.699, 2.301], [7.43, 0.368, 2.162], [7.318, 9.27, 4.849], [9.504, 5.582, 2.663], [0.643, 3.863, 10.46], [1.982, 7.384, 8.506], [5.821, 7.058, 6.109], [1.777, 2.689, 4.906], [10.826, 5.953, 7.684], [1.901, 9.896, 9.902], [4.202, 4.798, 1.339], [9.692, 7.8, 4.596], [3.16, 1.755, 0.176], [4.221, 0.897, 5.454], [6.744, 6.654, 1.632], [10.169, 2.044, 5.96], [0.096, 10.24, 1.383], [9.665, 0.057, 3.997], [5.89, 9.122, 2.52], [7.614, 6.482, 9.639], [8.992, 8.603, 2.078], [4.963, 6.946, 10.131], [9.437, 10.062, 9.627], [9.796, 2.949, 3.28], [3.07, 5.478, 6.529], [3.208, 4.77, 9.539], [2.199, 7.138, 0.192], [8.851, 4.009, 0.579], [10.122, 6.441, 10.198], [1.873, 10.8, 7.107], [1.93, 8.055, 5.779], [4.086, 9.148, 4.992], [5.663, 5.189, 7.951], [6.279, 1.083, 10.641], [0.426, 1.404, 9.245], [1.739, 4.857, 2.401], [3.494, 10.337, 2.168], [1.128, 7.488, 2.941], [4.161, 3.761, 3.814], [7.068, 5.877, 4.15], [4.001, 2.7, 8.06], [7.946, 1.678, 8.43], [1.351, 10.584, 4.193], [6.221, 3.384, 6.071], [8.187, 6.548, 7.074], [3.752, 6.407, 4.18], [9.169, 4.036, 8.182], [4.129, 7.418, 1.976], [5.572, 0.362, 8.089], [10.511, 8.971, 7.298], [7.037, 1.013, 5.193], [6.094, 3.733, 10.39], [7.171, 9.126, 7.577], [6.919, 3.546, 2.955], [7.139, 9.342, 0.136], [1.311, 2.032, 2.229], [4.318, 8.384, 7.812], [1.606, 3.372, 7.574], [8.994, 1.44, 0.448], [0.56, 5.328, 5.073], [4.593, 9.426, 10.753]], "Sn": [[0.403, 10.352, 8.639], [6.864, 5.297, 6.148], [3.848, 7.283, 6.031], [3.262, 8.362, 9.685]]}}, "run_times": ["r²SCAN response to a field in our DFT code, 4 runs (101 to 104 atoms): 33 to 41 s each on one H100."]}